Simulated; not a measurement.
{"formula": "Cu2NiTi3(PO4)6", "space_group": "P1", "property": "relaxed structure and formation energy", "method": {"name": "r²SCAN+U (U = 2.4 eV on Ni and 1.4 eV on Ti)", "program": "dft", "known_error": "On oxides and halides with a U in our tests, it missed measured formation enthalpies by 0.03 eV per atom and volumes by 1% on average. Its competing phases and elements may have used any of our builds. Put on one zero, their energies agreed within 0.13 meV per atom in nine of ten, but about one magnetic run in fifty ended in another state."}, "notes": ["A learned potential took the relaxation's first steps, and DFT finished it. No distortion of lower symmetry was looked for, except any that an order of spins or orbitals brings, so the crystal may be unstable against one.", "The hull is built from a list of measured and predicted phases of these elements, in the same method. Most of those were relaxed by a learned potential and then loosely by DFT, which in a few left the potential's cell as it was.", "The energies of the metals with a U, and of O₂, F₂ and Cl₂, each have a shift that is fitted to measured formation enthalpies.", "A label such as Cu1 counts that element's sites, in the structure's order.", "The formation energy is relative to fcc Cu, Ni's fitted energy, Ti's fitted energy, black P (measured enthalpies usually start from red P or else from white P, which lies higher) and O₂'s fitted energy.", "r²SCAN binds monovalent Cu in oxides too weakly against divalent Cu and the metal, by about 0.1 eV for each Cu atom in our test against measurement. So it makes Cu₂O unstable against CuO and Cu, though the real one is stable.", "r²SCAN+U can choose the wrong magnetic order, or give one to a crystal that really has none."], "caution": "Some of these results are doubtful; see the notes after them.", "values": {"formation_energy_eV_per_atom": -2.437, "energy_above_hull_meV_per_atom": 43, "band_gap_eV": 0.64, "gap_is_direct": false, "least_direct_gap_eV": 0.7, "density_g_per_cm3": 3.46, "volume_Å3_per_atom": 12.0, "magnetic_order": "ferrimagnetic", "kind_of_order_is_decided_in_this_method": true, "net_moment_μB_per_formula_unit": 0.0, "dimensions_of_bonding": 3, "is_polar": true, "nearest_neighbours_Å": {"P–O": 1.48, "Ti–O": 1.86, "Ni–O": 1.97, "Cu–O": 1.99}, "neighbours": {"Cu1": "6 O at 1.99 to 2.42 Å", "Cu2": "6 O (4 at 2.02 to 2.10 and 2 at 2.36 to 2.42 Å)", "Ni": "6 O at 1.97 to 2.16 Å [NiO₆ octahedron, angles 75 to 103°]", "Ti1, Ti2 and Ti3": "6 O at 1.86 to 2.13 Å [TiO₆ octahedron, uneven bonds, angles 72 to 101°]", "P1, P2, P3, P4, P5 and P6": "4 O at 1.48 to 1.58 Å", "O1, O16 and O20": "1 P at 1.48 Å and 1 Ni at 1.97 to 1.99 Å (P–O–Ni 147 to 154°)", "O2, O6, O7, O11, O15 and O19": "1 P at 1.55 to 1.58 Å, 1 Ti at 2.02 to 2.13 Å and 1 Cu at 2.02 to 2.10 Å", "O3 and O23": "1 P at 1.50 to 1.52 Å, 1 Ni at 2.02 to 2.16 Å and 1 Cu at 2.07 to 2.25 Å", "O4, O5, O8, O9, O12, O13, O17, O21 and O24": "1 P at 1.53 to 1.55 Å and 1 Ti at 1.86 to 1.90 Å (P–O–Ti 151 to 160°)", "O10, O14 and O22": "1 P at 1.54 Å, 1 Ti at 1.93 to 1.97 Å (P–O–Ti 132 to 139°) and 1 Cu at 2.36 to 2.42 Å", "O18": "1 P at 1.52 Å, 1 Cu at 1.99 Å and 1 Ni at 2.08 Å"}, "shortest_distances_of_other_pairs_Å": {"Cu–Ni": 2.84, "Cu–Ti": 2.95}, "lowest_mixture_of_other_formulas": [{"formula": "TiP2O7", "space_group": "P2_1/c", "share_of_atoms": 0.389, "formation_energy_eV_per_atom": -2.761, "structure_is_by_analogy": true}, {"formula": "NiTi2O2(PO4)2", "space_group": "P2_1/c", "share_of_atoms": 0.333, "formation_energy_eV_per_atom": -2.706, "structure_is_from": "the Materials Project"}, {"formula": "Cu3(PO4)2", "space_group": "P-1", "share_of_atoms": 0.217, "formation_energy_eV_per_atom": -1.758, "structure_is_from": "the Materials Project"}, {"formula": "CuNiP2O7", "space_group": "P-1", "share_of_atoms": 0.061, "formation_energy_eV_per_atom": -2.01, "structure_is_by_analogy": true}], "energy_above_that_mixture_meV_per_atom": 43}, "structure": {"cell": {"a": 8.308, "b": 8.317, "c": 8.567, "alpha": 118.23, "beta": 92.03, "gamma": 118.4}, "sites": [["Cu", "1a", 0, 0, 0], ["Cu", "1a", 0.4965, 0.9941, 0.4913], ["Ni", "1a", 0.8608, 0.2757, 0.1366], ["Ti", "1a", 0.1355, 0.7024, 0.8448], ["Ti", "1a", 0.3549, 0.2829, 0.6409], ["Ti", "1a", 0.6388, 0.698, 0.3423], ["P", "1a", 0.045, 0.781, 0.2402], ["P", "1a", 0.2521, 0.5122, 0.4581], ["P", "1a", 0.4444, 0.1991, 0.9589], ["P", "1a", 0.5529, 0.78, 0.0263], ["P", "1a", 0.7451, 0.4655, 0.5227], ["P", "1a", 0.9494, 0.1954, 0.7396], ["O", "1a", 0.0209, 0.5702, 0.1822], ["O", "1a", 0.0466, 0.8168, 0.0769], ["O", "1a", 0.0993, 0.3212, 0.2695], ["O", "1a", 0.1065, 0.1795, 0.6578], ["O", "1a", 0.1869, 0.6298, 0.6147], ["O", "1a", 0.2425, 0.0234, 0.9469], ["O", "1a", 0.2435, 0.9733, 0.404], ["O", "1a", 0.341, 0.4227, 0.5277], ["O", "1a", 0.3818, 0.7919, 0.9733], ["O", "1a", 0.4107, 0.1619, 0.7634], ["O", "1a", 0.413, 0.6955, 0.4388], ["O", "1a", 0.4832, 0.4222, 0.1151], ["O", "1a", 0.5037, 0.5511, 0.8774], ["O", "1a", 0.5649, 0.8143, 0.22], ["O", "1a", 0.5842, 0.2983, 0.5586], ["O", "1a", 0.6029, 0.1729, 0.9955], ["O", "1a", 0.6736, 0.5811, 0.4712], ["O", "1a", 0.7477, 0.9478, 0.0345], ["O", "1a", 0.7509, 0.0222, 0.5772], ["O", "1a", 0.8025, 0.3402, 0.3745], ["O", "1a", 0.8793, 0.7972, 0.3068], ["O", "1a", 0.9036, 0.6543, 0.7176], ["O", "1a", 0.9529, 0.16, 0.8976], ["O", "1a", 0.9918, 0.4229, 0.806]], "relaxed_in": "r²SCAN+U (U = 2.4 eV on Ni and 1.4 eV on Ti)", "before_relaxation": {"source": "a calculated one from the Materials Project", "space_group": "R3", "cell": {"a": 8.622, "c": 20.917}, "sites": [["Cu", "3a", 0, 0, 0], ["Cu", "3a", 0, 0, 0.4979], ["Ni", "3a", 0, 0, 0.1395], ["Ti", "3a", 0, 0, 0.3526], ["Ti", "3a", 0, 0, 0.6409], ["Ti", "3a", 0, 0, 0.854], ["P", "9b", 0.0012, 0.7064, 0.7468], ["P", "9b", 0.0418, 0.3744, 0.9124], ["O", "9b", 0.0035, 0.2011, 0.1854], ["O", "9b", 0.0215, 0.1839, 0.9196], ["O", "9b", 0.0237, 0.838, 0.4188], ["O", "9b", 0.1454, 0.4771, 0.9736], ["O", "9b", 0.1449, 0.6674, 0.4736], ["O", "9b", 0.1484, 0.6723, 0.3541], ["O", "9b", 0.1666, 0.4847, 0.2446], ["O", "9b", 0.1685, 0.6894, 0.7395]]}}, "notes_on_the_results": {"notes": ["The crystal's relaxation began in space group R3 with 36 atoms in the primitive cell, and didn't keep that symmetry.", "Through its 6 O, Cu1 shares faces with 1 Ni and 1 Ti, and corners with 6 P. Through its 6 O, Cu2 shares faces with 2 Ti, and corners with 6 P. Through its 6 O, Ni shares a face with 1 Cu, and corners with 6 P. Through its 6 O, each Ti shares a face with 1 Cu, and corners with 6 P. Through its 4 O, each P shares corners with 2 Cu, 1 Ni and 3 Ti.", "No other structure of this formula was found to lie lower.", "The starting structure's symmetry leaves electrons in a partly filled degenerate level, so strains that split it were tried too, and led to this state.", "Occupations of the d shells' natural orbitals, out of 1 for each spin, with U = 2.4 eV on Ni and 1.4 eV on Ti: Ni, majority 1.00 × 3, 0.99 × 2 and minority 1.00 × 3, 0.12, 0.11; Ti3, 0.27, 0.26, 0.18, 0.17, 0.15 in both spins; Ti2, 0.28, 0.27, 0.18, 0.17, 0.15 in both spins; Ti1, 0.28, 0.26, 0.18, 0.17, 0.14 in both spins.", "The band gap is indirect, from the zone-boundary point k = (0.5, 0, 0) to the zone-boundary point k = (0.5, −0.5, 0). Both edges of the gap belong to the spin of the negative moments. The least direct gap within one spin lies at the zone-boundary point k = (0.5, 0, 0). Here k is in the reciprocal axes of the conventional cell.", "The crystal has moments on Cu, which has no U, and in our tests on such compounds the gap in r²SCAN+U was typically a third of HSE06's."]}, "run_times": {"relaxation_and_ground_state": ["The learned potential PET-OMat, first guess at the structure, which DFT may not use (36 atoms): 12 s on 4 vCPUs (AMD EPYC).", "r²SCAN+U single point, 13 runs (spin-polarised): from 36 s (36 atoms, 3×3×3 k-mesh) to 2.8 min (36 atoms, 6×6×6 k-mesh) on 16 vCPUs (AMD EPYC), summing to 16 min.", "r²SCAN+U search for the lowest filling of the orbitals (36 atoms, 9 k-points, spin-polarised, light settings): 4.2 min on 4 vCPUs (AMD EPYC).", "r²SCAN+U relaxation (36 atoms, 98 k-points, spin-polarised, 9 steps): 9.9 min on 16 vCPUs (AMD EPYC).", "r²SCAN+U single point, 28 runs: from 12 s (36 atoms, 50 k-points, light settings) to 4.8 min (72 atoms, 64 k-points, spin-polarised) on 16 vCPUs (AMD EPYC), summing to 41 min.", "r²SCAN+U relaxation, 6 runs: from 47 s (36 atoms, 98 k-points, 8 steps) to 8.8 min (36 atoms, 5×5×5 k-mesh, spin-polarised, 12 steps) on 16 vCPUs (AMD EPYC), summing to 31 min.", "r²SCAN+U single point with band energies, 2 runs (36 atoms, 5×5×5 k-mesh, spin-polarised): 2.7 min (bands at 45 k-points) and 2.8 min (bands at 199 k-points) on 16 vCPUs (AMD EPYC).", "Together these used 28 vCPU-hours."]}}